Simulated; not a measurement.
{"formula": "CsKIn2I8", "space_group": "R-3", "property": "band gap", "method": {"name": "HSE06, without phonons or spin–orbit coupling, but for the values that name the coupling", "program": "dft", "known_error": "In our tests on 31 oxides and halides of Zn, Cd, Ga, In, Ge, Sn or Sb, HSE06's gap was nearly always narrower than the measured one, by 0.55 eV on average."}, "notes": ["The change that spin–orbit coupling makes to the gap is from HSE06 made self-consistent with it."], "values": {"band_gap_eV": 3.47, "gap_type": "direct", "valence_top_at": "Γ", "conduction_bottom_at": "Γ", "least_direct_gap_eV": 3.47, "band_gap_with_spin_orbit_eV": 3.14, "least_direct_gap_with_spin_orbit_eV": 3.14}, "structure": {"cell": {"a": 7.728, "c": 32.198}, "sites": [["Cs", "3a", 0, 0, 0], ["K", "3b", 0, 0, 0.5], ["In", "6c", 0, 0, 0.2554], ["I", "6c", 0, 0, 0.3399], ["I", "18f", 0.0235, 0.3817, 0.5614]], "relaxed_in": "r²SCAN+rVV10", "starting_structure": "a calculated one from the Alexandria database"}, "ground_state": {"method": "r²SCAN+rVV10", "program": "dft", "energy_above_hull_meV_per_atom": 13, "band_gap_eV": 2.91, "band_gap_with_spin_orbit_eV": 2.62, "magnetic_order": "none"}, "run_times": {"this_property": ["HSE06 single point with band energies (12 atoms, 25 k-points, bands at 5 k-points): 2.3 min on 16 vCPUs (Intel Xeon).", "HSE06 single point (12 atoms, 16 k-points): 19 s on 16 vCPUs (Intel Xeon).", "HSE06+SOC single point (12 atoms, 16 k-points): 90 s on 32 vCPUs (Intel Xeon).", "Together these used 90 vCPU-minutes."]}}